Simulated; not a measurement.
{"formula": "Tl2CdSnBr6", "space_group": "R3", "property": "orbital make-up of the electronic states", "method": {"name": "r²SCAN+rVV10, with Löwdin's projections of the states", "program": "our DFT code", "known_error": "In our tests on 61 crystals, our DFT code and VASP agreed within 0.05 eV on a centre and 1 point on a share nine times in ten, but another choice of orbitals often changes a share by 10 to 60% of itself, and typically moves a centre by 0.1 eV, or by 0.3 for an early metal's d and 0.7 for a metal's p."}, "notes": ["Our DFT code projects the states on free atoms' orbitals, made orthogonal by Löwdin's method, and our own script averages over energy, so counts and shares are approximate.", "A shell's centre is the mean energy of the middle 80% of its filled states, over all its element's atoms, and its marks are the means around their 10% and 90% points. Its count includes its share of the bonds, so a formally empty shell has one too.", "In our tests against measurement (in arXiv:1505.05245 and arXiv:2007.11150), r²SCAN put the d states of Zn and Cd 1.6 to 3.2 eV too high.", "Energies are from the valence-band top, and states are counted down to −17 eV. A shell may have gaps between its marks, so its centre is a mean and needn't be a level. Weight in a distant band can pull a mark far out, and the centre too.", "The shares of the highest filled and the lowest empty state are means over any states that are degenerate with them. Those within 0.3 eV can differ, since a flatter band nearby can outweigh that state.", "These states are calculated without spin–orbit coupling, which would split Br 4p, Sn 5p and Tl 6p.", "The remaining notes are on the crystal's structure and ground state.", "Without spin–orbit coupling, the gap in r²SCAN+rVV10 of a halide of Tl or Pb is typically about 10% too narrow."], "caution": "Some of these results are doubtful; see the notes after them.", "structure": {"cell": {"a": 7.866, "c": 18.792}, "sites": [["Tl", "3a", 0, 0, 0], ["Tl", "3a", 0, 0, 0.4986], ["Cd", "3a", 0, 0, 0.7261], ["Sn", "3a", 0, 0, 0.2266], ["Br", "9b", 0.0045, 0.417, 0.4688], ["Br", "9b", 0.0899, 0.7352, 0.3044]], "relaxed_in": "r²SCAN+rVV10", "starting_structure": "a calculated one from the Alexandria database"}, "values": {"filled_shells": {"Tl 6s": {"electrons_per_atom": 2.0, "centre_eV": -4.12, "lower_mark_eV": -5.0, "upper_mark_eV": -1.2}, "Tl 6p": {"electrons_per_atom": 0.8, "centre_eV": null, "lower_mark_eV": null, "upper_mark_eV": -1.8}, "Cd 4d": {"electrons_per_atom": 10.0, "centre_eV": -8.17, "lower_mark_eV": -8.3, "upper_mark_eV": -8.0}, "Sn 5s": {"electrons_per_atom": 1.9, "centre_eV": -4.99, "lower_mark_eV": -7.9, "upper_mark_eV": -0.2}, "Sn 5p": {"electrons_per_atom": 1.4, "centre_eV": null, "lower_mark_eV": null, "upper_mark_eV": -2.2}, "Br 4p": {"electrons_per_atom": 5.5, "centre_eV": -2.32, "lower_mark_eV": -4.4, "upper_mark_eV": -1.2}}, "shares_within_0.3_eV_of_the_valence_band_top_percent": {"Br 4p": 67, "Sn 5s": 28, "Cd 4d": 1, "Tl 6p": 1, "Tl 6s": 1, "the rest": 3}, "shares_within_0.3_eV_of_the_conduction_band_bottom_percent": {"Sn 5p": 37, "Br 4p": 13, "Tl 6p": 3, "the rest": 47}, "shares_of_the_highest_filled_state_percent": {"Br 4p": 68, "Sn 5s": 27, "Cd 4d": 2, "the rest": 3}, "shares_of_the_lowest_empty_state_percent": {"Sn 5p": 38, "Br 4p": 11, "Tl 6p": 2, "the rest": 49}}, "ground_state": {"method": "r²SCAN+rVV10", "program": "our DFT code", "energy_above_hull_meV_per_atom": 58, "magnetic_order": "none"}, "notes_on_the_results": {"notes": ["Part of Tl 6p lies far down, among the s bands, which pull its lower mark down to −14.7 eV, and can pull its centre too, which comes out at −4.54 eV, so neither is given as a value.", "Part of Sn 5p lies far down, among the s bands, which pull its lower mark down to −14.7 eV, and can pull its centre too, which comes out at −4.82 eV, so neither is given as a value.", "The rest of the states lies in shells that aren't named, such as most elements' outer s, or in no orbital, as between the atoms. At the conduction-band bottom it is so large that the named shells are a poor description. Most metals' empty p shells aren't projected on, so their neighbours' counts and shares take in part of that weight."]}, "run_times": {"this_property": ["Our DFT code, r²SCAN+rVV10 single point with density of states (10 atoms, 4×4×4 k-mesh, 9×9×9 k-mesh for the density of states): 61 s on 16 vCPUs (Intel Xeon)."]}}